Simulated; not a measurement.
{"formula": "GaAl7O12", "space_group": "R-3", "property": "point defect", "of": {"defect": "Al vacancy", "site": ["Al", "18f", 0.0017, 0.5011, 0.1475]}, "method": {"name": "HSE06 supercell at one k-point, with the atoms relaxed from where r²SCAN left them after a search in PBEsol, and corrected for its size, with r²SCAN's changes of energy in a larger supercell of 160 atoms", "program": "VASP 6.6.1, with our DFT code for the band gap and the permittivities, and pydefect 0.10.1 for the correction", "known_error": "This sort of defect wasn't checked systematically, but donors' levels deeper than 0.1 eV were 0.3 eV from measured ones on average, and anion vacancies' 0.5 eV; it binds localised holes less deeply than our study in r²SCAN, by up to 2 eV in the widest gaps; those tests had no larger supercell and no relaxation in the hybrid."}, "notes": ["At a charge of −1 or above, the vacancy's holes can bond the anions around it in many ways. So further starting structures brought those anions together, or moved one towards the empty site. The most promising new structures, if any, were also relaxed in r²SCAN, and count where it finds them clearly lower. A still lower one isn't ruled out.", "Each charge's spin was chosen at a k-point that splits degenerate levels, and in PBEsol unless another came close there, so a higher one may be the true one. Only the nearest neighbours are listed, so longer bonds may be left out. An element's sites are numbered in the order in which the structure lists them.", "The remaining notes are on the crystal's structure and ground state.", "The gap in r²SCAN is typically 20 to 30% too narrow, by our tests."], "caution": "Some of these results are doubtful; see the notes after them.", "structure": {"cell": {"a": 9.575, "c": 13.056}, "sites": [["Ga", "6c", 0, 0, 0.1435], ["Al", "6c", 0, 0, 0.3511], ["Al", "18f", 0.0017, 0.5011, 0.1475], ["Al", "18f", 0.0024, 0.5004, 0.3514], ["O", "18f", 0.0005, 0.347, 0.7513], ["O", "18f", 0.0025, 0.1565, 0.2523], ["O", "18f", 0.0138, 0.179, 0.5833], ["O", "18f", 0.0139, 0.8276, 0.0815]], "relaxed_in": "r²SCAN", "starting_structure": "an ordered model of a disordered alloy, made by putting other elements into a structure from the Materials Project or the Crystallography Open Database and relaxing it with the learned potential PET-OMat"}, "values": {"host_band_gap_eV": 7.45, "stable_charges": null, "transition_levels": [{"charges": "+2/+1", "above_valence_band_eV": null, "below_conduction_band_eV": null}, {"charges": "+1/-1", "above_valence_band_eV": null, "below_conduction_band_eV": null}, {"charges": "-1/-2", "above_valence_band_eV": 1.9, "below_conduction_band_eV": 5.55}, {"charges": "-2/-3", "above_valence_band_eV": 2.4, "below_conduction_band_eV": 5.05}], "capture_of_a_carrier": {"charge_before": -2, "captures": "electron", "zero_phonon_line_eV": 5.05, "relaxation_energy_eV": 1.48, "mean_phonon_energy_meV": 80, "huang_rhys_factor": 18.6, "classical_barrier_to_nonradiative_capture_eV": 2.14, "emission_peak_if_radiative_eV": 3.57, "emission_width_at_300_K_eV": 0.85}}, "ground_state": {"method": "r²SCAN", "program": "our DFT code", "energy_above_hull_meV_per_atom": 8, "magnetic_order": "none"}, "notes_on_the_results": {"notes": ["Charges from +3 to −3 were calculated, in a supercell of 80 atoms whose images lie 9.6 Å apart. There, at one mean-value k-point, away from Γ, VASP relaxed 198 defect structures with PBEsol, and then, with r²SCAN, the best at each charge that the defect held. A relaxation stops, often at its first step in the second functional, once it is predicted to gain under 4 meV more in the first or 8 meV in the second, and that gain is counted. One that runs out of steps may have up to 50 meV left. The size correction (after Kumagai and Oba) uses a static permittivity of 9.6 to 12.0 by axis. Each of three sites of Al had its own search through the charges. The numbers here are for the site Al2, on which the defect costs least in r²SCAN, to within 0.1 eV, in mid-gap.", "VASP then relaxed the perfect cell and eight of the defect's structures in HSE06, on the same lattice. The perfect cell's atoms moved by up to 0.01 Å, which gained 0.01 eV, and the defect's structures were given the same moves beforehand. The valence-band top is the perfect cell's highest level, moved by r²SCAN's step from its k-point to the true top. The gap of 7.45 eV is HSE06's by our DFT code on r²SCAN's structure, plus the 0.05 eV by which relaxing widened it at the cell's k-point.", "With r²SCAN, VASP also relaxed the states that are stable or nearly so in a larger supercell, of 160 atoms whose images lie 11.9 Å apart, and corrected them likewise. That changed their energies by +0.12 eV at +1, −0.10 eV at −2 and −0.17 eV at −3. HSE06 wasn't run in that cell, and its energies at those charges are given the same changes.", "As the Fermi level rises through the gap, the defect's charge seems to go from +2 to +1, then −1, then −2, then −3. (+2/+1) isn't settled, and came out 0.89 eV above the valence-band top and 6.56 eV below the conduction-band bottom. (+1/−1) isn't settled: at a charge of 0, a further hole may well be held like the one before it, but this method can't show by how much. Whatever that state's energy, the charges +1 and −1 cross 1.67 eV above the valence-band top and 5.79 eV below the conduction-band bottom, so the acceptor level is at least that deep. The charge of +1 may not be stable at all, since the state at a charge of 0 may lie lower. (−1/−2) lies 1.90 eV above the valence-band top and 5.55 eV below the conduction-band bottom. (−2/−3) lies 2.40 eV above the valence-band top and 5.05 eV below the conduction-band bottom.", "Counting from the valence-band top, the study from r²SCAN's energies, in HSE06's gap of 7.40 eV on r²SCAN's structure, has (+1/−2) unsettled at 1.44 eV; (−2/−3) at 3.34 eV. That study's energy at a charge of −2 isn't plain r²SCAN's, whose self-interaction tends to spread a carrier. The trapped hole's energy is taken from its orbital, as calculated in the same structure without that carrier. Not all of that study's levels are settled.", "At a charge of −3, its 6 nearest O (at first 1.86 to 1.99 Å away) move about 0.15 Å outwards. At a charge of −2, with one unpaired electron and 73% of the atoms' spin on one O, its 6 nearest O (at first 1.86 to 1.99 Å away) move about 0.15 Å outwards. At a charge of −1, with two unpaired electrons and 75% of the atoms' spin on two O, its 6 nearest O (at first 1.86 to 1.99 Å away) move about 0.15 Å outwards. At a charge of +1, one O atom nearby moves 1.8 Å, into the empty site, and then has 2 O at 1.45 Å. At a charge of +2, with one unpaired electron and 75% of the atoms' spin on one O, one O atom nearby moves 1.8 Å, into the empty site, and then has 2 O at 1.42 to 1.45 Å.", "At a charge of +3 the run of a structure that isn't among the stable ones in r²SCAN didn't finish soundly, and is left out.", "The defect's own relaxation in HSE06 gained 0.21 eV at +2, 0.07 eV at +1, 0.33 eV at −1, 0.30 eV at −2 and 0.02 eV at −3. With self-interaction taken out, the study in r²SCAN traps a hole 3.34 eV from the valence-band top, at a charge of −2. Methods can differ by half an eV or more on such a carrier, even on one structure.", "At a charge of −2 the defect can capture an electron from the conduction-band bottom, which frees 5.05 eV. The atoms then move, by 1.4 amu^½ Å in mass-weighted distance, and give 1.48 eV to phonons, so the emission peaks at 3.57 eV. Of that relaxation, 0.46 eV is the correction for the cell's size, mostly for the ions' polarisation beyond it. The motion and its forces are only those within the cell. By the forces that set off that motion, the phonons' mean energy is 80 meV, and so the Huang–Rhys factor is 19. That makes the band 0.81 eV wide at half its height in the cold, and 0.85 eV at 300 K. The two states' parabolas cross 2.1 eV up, which is the classical barrier to capture without light. Any error in HSE06's gap passes into these energies. Stiff modes rule the phonons' mean energy, so the Huang–Rhys factor is a lower bound. In our one test, HSE06 put the emission of C in GaN 0.6 eV too low.", "The levels on the other sites are only for information, and are from r²SCAN's energies in the first supercell, counted from HSE06's valence-band top. On Al3 it costs 0.10 eV more in mid-gap, and has (+1/−2) unsettled at 1.53 eV; (−2/−3) at 3.40 eV, though that isn't settled. On Al1 it costs 0.17 eV more in mid-gap, and has (+1/−1) unsettled at 1.46 eV; (−1/−2) unsettled at 1.64 eV; (−2/−3) at 3.44 eV. On Al3 the levels aren't settled, since at a charge of +3 and +1 a run didn't finish or didn't settle. So a lower state on another site may have been missed.", "These further numbers aren't settled. A state at a charge of 0 isn't counted, since a carrier is held only weakly or loosely, and a distortion that wasn't calculated might trap it. If it is counted, then by HSE06's own states, at +2, +1, 0, −1, −2 and −3, the metastable (0/−1) lies 1.50 eV above the valence-band top, and the uncounted state at a charge of 0 misses being stable by 0.17 eV.", "The study in r²SCAN has these doubts, which the hybrid hasn't tested. With the Fermi level at the valence-band top, Ga on Al's site and a distant vacancy of Ga together cost 0.8 eV less, so there this vacancy may turn into such a pair.", "The larger supercell lowers the level (−1/−2) by 0.10 eV, or 1% of the gap. That move may be false, since the charge −1 wasn't run there and got no change. HSE06 often makes so wide a gap too narrow, by a few tenths of an eV or, in the widest, by over 2 eV, so levels may lie further from one edge or both than is given, and one just inside the true gap may be missed."]}, "run_times": {"this_property": ["Our DFT code, r²SCAN single point (40 atoms, 32 k-points): 21 s on 4 vCPUs (AMD EPYC 7R32).", "Our DFT code, HSE06 single point with band energies (40 atoms, 3×3×3 k-mesh, bands at 4 k-points): 71 s on 16 vCPUs (AMD EPYC 9R45).", "Our DFT code, r²SCAN single point with band energies (40 atoms, 54 k-points, bands at 4 k-points): 31 s on 4 vCPUs (AMD EPYC 7R43).", "Our DFT code, r²SCAN DFPT Γ-point phonons, permittivity and Born charges with their ground state (40 atoms, 32 k-points, further k-points of its own for the field's response): 69 s on 16 vCPUs (AMD EPYC).", "pydefect, finite-size charge corrections, 251 runs: 1 to 4 s each on 4 vCPUs (AMD EPYC), summing to 9.4 min.", "Its runs, timed or not, include those on the perfect crystal, and the semilocal search for the defect's structures."]}}